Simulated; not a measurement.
{"formula": "GeS2", "space_group": "P2_1/c", "property": "point defect", "of": {"defect": "Ga on Ge's site", "site": ["Ge", "4e", 0.1734, 0.6925, 0.7761]}, "method": {"name": "r²SCAN+rVV10 supercell at one k-point, searched from several starting structures in PBEsol, corrected for its size, and set against HSE06's band edges", "program": "VASP 6.6.1, with our DFT code for the band edges and the permittivity, and pydefect 0.10.1 for the correction", "known_error": "Twenty-four acceptors' levels were 0.26 eV from measured ones on average, and mostly too deep, and localised holes were up to 0.8 eV too deep; formation energies were 0.5 eV off for Schottky and Frenkel pairs, nearly all in halides, and a like calculation of neutral oxygen vacancies was 0.8 eV off."}, "notes": ["This Ga has no valence electron left to give once the defect's charge is −1, so at +1 the further holes are on the host's atoms, some of which may have formed a new bond. Only the nearest neighbours are listed, so longer bonds may be left out. HSE06 often makes so wide a gap too narrow, by a few tenths of an eV or, in the widest, by over 2 eV, so levels may lie further from one edge or both than is given, and one just inside the true gap may be missed. The edges' error also passes into the formation energies of charged states, and of those with a shallow or localised carrier.", "The remaining notes are on the crystal's structure and ground state.", "A real form can lie above another if it is made at high pressure or temperature. DFT can also misrank two forms, as r²SCAN puts rutile above anatase, and hcp Co above bcc.", "The gap in r²SCAN+rVV10 is typically 20 to 30% too narrow, by our tests."], "caution": "Some of these results are doubtful; see the notes after them.", "structure": {"cell": {"a": 6.719, "b": 16.122, "c": 11.445, "beta": 90.79}, "sites": [["Ge", "4e", 0.1576, 0.1527, 0.279], ["Ge", "4e", 0.1734, 0.6925, 0.7761], ["Ge", "4e", 0.329, 0.1516, 0.7208], ["Ge", "4e", 0.3399, 0.5026, 0.7045], ["S", "4e", 0.0731, 0.1691, 0.5998], ["S", "4e", 0.1686, 0.6772, 0.2133], ["S", "4e", 0.1763, 0.6091, 0.622], ["S", "4e", 0.2213, 0.0364, 0.3779], ["S", "4e", 0.2727, 0.1129, 0.1053], ["S", "4e", 0.3293, 0.2442, 0.8633], ["S", "4e", 0.3332, 0.0257, 0.8006], ["S", "4e", 0.4202, 0.6677, 0.9019]], "relaxed_in": "r²SCAN+rVV10", "starting_structure": "a measured one from the Crystallography Open Database"}, "values": {"host_band_gap_eV": 3.47, "stable_charges": [1, 0, -1], "transition_levels": [{"charges": "+1/0", "above_valence_band_eV": null, "below_conduction_band_eV": null}, {"charges": "0/-1", "above_valence_band_eV": 1.02, "below_conduction_band_eV": 2.45, "kind": "hole localised at the defect"}], "formation_energy_with_fermi_level_at_valence_band_top_eV": {"+1": 1.08, "0": 1.11, "-1": 2.13}, "formation_energy_with_fermi_level_in_mid_gap_eV": 0.39, "growth_for_these_energies": {"favours_the_defect": "most", "chemical_potentials_from_elements_at_0_K_eV": {"Ga": -2.04, "Ge": -1.17}, "in_equilibrium_with": ["elemental S", "solid Ga₂S₃ from the Materials Project"]}, "unpaired_electrons": {"+1": 0, "0": 1, "-1": 0}, "capture_of_a_carrier": {"charge_before": 0, "captures": "electron", "zero_phonon_line_eV": 2.45, "relaxation_energy_eV": 0.56, "mean_phonon_energy_meV": 30, "huang_rhys_factor": 18.3, "classical_barrier_to_nonradiative_capture_eV": 1.61, "emission_peak_if_radiative_eV": 1.89, "emission_width_at_300_K_eV": 0.42}}, "ground_state": {"method": "r²SCAN+rVV10", "program": "our DFT code", "energy_above_hull_meV_per_atom": 8, "magnetic_order": "none"}, "notes_on_the_results": {"notes": ["Charges from +1 to −1 were calculated, in a supercell of 96 atoms whose images lie 13.2 Å apart. There, at one mean-value k-point, away from Γ, VASP relaxed nine defect structures with PBEsol, and then, with r²SCAN+rVV10, the best at each charge that the defect held. A relaxation stops, often at its first step in the second functional, once it is predicted to gain under 4 meV more in the first or 8 meV in the second, and that gain is counted. One that runs out of steps may have up to 50 meV left. The size correction (after Kumagai and Oba) uses a static permittivity of 4.2 to 8.0 by axis. Of three sites it is on the one that is lowest at a charge of −1, by 0.01 and 0.12 eV in PBEsol. Its other charges were started only there, and on another site its levels may differ. Of the four sites that Ge has, only three were calculated.", "Aligned by the mean electrostatic potential, HSE06's valence-band top lies 0.42 eV below r²SCAN+rVV10's, and its conduction-band bottom 0.30 eV above r²SCAN+rVV10's, whose gap is 2.75 eV with the supercell's settings. Unless it is said below, a deep level stays put while those edges move, so its depth changes by that edge's shift.", "The level (+1/0) isn't settled, since if the localised hole comes out too deep, it comes out too near the valence band. The crossing (+1/−1) doesn't depend on that, and lies 0.52 eV above the valence-band top. At the level (0/−1) the hole is localised on a pair of S that were 3.68 Å apart. Its energy is taken from the orbital that it empties, in the distorted cell with that orbital filled, since r²SCAN would spread it out, and moves with the valence-band top from r²SCAN to HSE06.", "At a charge of −1, it has 4 S at 2.28 Å, where Ge had 4 S at 2.22 Å. At a charge of +1, it has 4 S at 2.19 to 2.48 Å, where Ge had 4 S at 2.22 Å, and lies 0.4 Å off the site, and one S atom has moved 1.3 Å off its site. At a charge of 0 the defect has the localised hole. It is shared by two S, which close from 3.68 to 3.30 Å and hold 58% and 26% of its orbital.", "At a charge of 0 the defect can capture an electron from the conduction-band bottom, which frees 2.45 eV. The atoms then move, by 3.3 amu^½ Å in mass-weighted distance, and give 0.56 eV to phonons, so the emission peaks at 1.89 eV. Of that relaxation, 0.09 eV is the correction for the cell's size, mostly for the ions' polarisation beyond it. The motion and its forces are only those within the cell. By the forces that set off that motion, the phonons' mean energy is 30 meV, and so the Huang–Rhys factor is 18. That makes the band 0.31 eV wide at half its height in the cold, and 0.42 eV at 300 K. The two states' parabolas cross 1.6 eV up, which is the classical barrier to capture without light. Any error in HSE06's gap passes into these energies. Stiff modes rule the phonons' mean energy, so the Huang–Rhys factor is a lower bound. The electron is taken from its band's edge, though by this method it first traps itself in this crystal, by perhaps 0.26 eV, which would lower the zero-phonon line by as much. In our tests in GaN, this method's emission peaks were 0.15 to 0.9 eV too low.", "These numbers aren't settled, and are only for information. Counted from the valence-band top, the runs put the level (+1/0) at 0.03 eV.", "With the Fermi level less than 1.34 eV below the conduction-band bottom its energy is below zero, so it would form until it had pushed the Fermi level back.", "The remaining notes are on the crystal's structure and ground state.", "The crystal lies 8 meV per atom above another structure of this formula, a measured one (COD 1528803) in space group I-42d, whose strongest bonds, judged by their lengths, form a three-dimensional network."]}, "run_times": {"this_property": ["Our DFT code, r²SCAN single point, 2 runs (48 atoms): 10 s (8 k-points) and 20 s (36 k-points) on 16 vCPUs (AMD EPYC).", "Our DFT code, r²SCAN single point with band energies, 3 runs (48 atoms): from 15 s (8 k-points, bands at 15 k-points) to 27 s (8 k-points, bands at 37 k-points) on 16 vCPUs (AMD EPYC), summing to 63 s.", "Our DFT code, HSE06 single point with band energies (48 atoms, 4 k-points, bands at 2 k-points): 3.3 min on 32 vCPUs (AMD EPYC).", "Our DFT code, r²SCAN DFPT Γ-point phonons, permittivity and Born charges with their ground state (48 atoms, 16 k-points, 16-point k-mesh for the density and further k-points of its own for the field's response): 8.4 min on 16 vCPUs (AMD EPYC).", "pydefect, finite-size charge corrections, 16 runs: 2 to 4 s each on 4 vCPUs (Intel Xeon), summing to 42 s.", "Its runs, timed or not, include those on the perfect crystal, and any on an element, but not those behind its hull of competing phases."]}}